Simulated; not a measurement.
{"formula": "C11H15Cl2N2O3Re", "space_group": "P2_1", "property": "Bader charges", "method": {"name": "r²SCAN+rVV10, with Bader's analysis of the density", "program": "our DFT code", "known_error": "In our tests on over 100 crystals, our DFT code's and VASP's mean charges of an element differed by 0.01 e in the median, and by about 0.3 e at most, in perchlorates, where our DFT code's match a calculation with all the electrons."}, "notes": ["Sites are numbered by element in the order of the structure's list, and are given only where an element's atoms differ by 0.05 e or more.", "A Bader charge is not an oxidation state: in a salt it's usually smaller, and in an alloy it also counts how the atoms share the space.", "Our own script averages the atoms' charges, and gives any maximum of the density on a bond between two like atoms of a non-metal or metalloid to those atoms.", "The values leave out spin–orbit coupling."], "caution": "The crystal's structure or ground state is in some doubt; see the notes after the results.", "structure": {"cell": {"a": 6.742, "b": 10.229, "c": 10.815, "beta": 109.52}, "sites": [["N", "2a", 0.0441, -0.004, 0.4232], ["N", "2a", 0.0785, 0.4075, 0.8309], ["H", "2a", 0.1111, 0.5912, 0.422], ["H", "2a", 0.1071, 0.0811, 0.4709], ["H", "2a", 0.133, 0.223, 0.0956], ["H", "2a", 0.1023, 0.8393, 0.5591], ["H", "2a", 0.1351, 0.0825, 0.8057], ["H", "2a", 0.2028, 0.3401, 0.2997], ["H", "2a", 0.2286, 0.6518, 0.0451], ["H", "2a", 0.2333, 0.4985, 0.2436], ["H", "2a", 0.1973, 0.9178, 0.7859], ["H", "2a", 0.2767, 0.0436, 0.6999], ["H", "2a", 0.3033, 0.0197, 0.3602], ["H", "2a", 0.3221, 0.386, 1.0062], ["H", "2a", 0.3108, 0.8728, 0.448], ["H", "2a", 0.3851, 0.4501, 0.4036], ["H", "2a", 0.3799, 0.745, 0.2709], ["Re", "2a", 0.2226, 0.553, 0.7496], ["C", "2a", 0.0218, 0.4104, 0.4867], ["C", "2a", 0.0585, 0.4955, 0.3774], ["C", "2a", 0.0583, 0.2626, 0.9985], ["C", "2a", 0.1147, 0.8686, 0.2471], ["C", "2a", 0.1407, 0.7228, 0.0804], ["C", "2a", 0.1502, 0.0108, 0.7346], ["C", "2a", 0.1647, 0.3536, 0.9505], ["C", "2a", 0.2145, 0.3345, 0.5682], ["C", "2a", 0.2299, 0.4422, 0.3286], ["C", "2a", 0.2074, 0.9384, 0.3748], ["C", "2a", 0.2263, 0.7743, 0.2056], ["O", "2a", 0.0634, 0.671, 0.7693], ["O", "2a", 0.2646, 0.2287, 0.5353], ["O", "2a", 0.3238, 0.3936, 0.6764], ["Cl", "2a", 0.4114, 0.6808, 0.6433], ["Cl", "2a", 0.4687, 0.0527, 0.0696]], "relaxed_in": "r²SCAN+rVV10", "starting_structure": "a measured one from the Crystallography Open Database"}, "values": {"mean_charges_e": {"N": -1.22, "H": 0.09, "Re": 2.22, "C": 0.3, "O": -1.08, "Cl": -0.58}, "charges_of_unlike_sites_e": {"N1": -1.11, "N2": -1.33, "H1": 0.02, "H2": 0.49, "H3": 0.12, "H4": 0.09, "H5": 0.01, "H6": 0.05, "H7": 0.09, "H8": 0.0, "H9": 0.03, "H10": 0.01, "H11": 0.13, "H12": 0.13, "H13": 0.08, "H14": 0.0, "H15": 0.13, "C1": 0.29, "C2": 0.06, "C3": 0.02, "C4": 0.48, "C5": -0.02, "C6": -0.02, "C7": 0.48, "C8": 1.7, "C9": -0.02, "C10": 0.28, "C11": 0.01, "O1": -0.8, "O2": -1.24, "O3": -1.21}, "mean_basin_volumes_Å3": {"N": 10.9, "H": 6.1, "Re": 12.2, "C": 9.2, "O": 16.1, "Cl": 31.7}}, "ground_state": {"method": "r²SCAN+rVV10", "program": "our DFT code", "energy_above_hull_meV_per_atom": 195, "magnetic_order": "none"}, "notes_on_the_results": {"notes": ["The basins leave out 4% of the cell, where the density is under 0.001 electrons per bohr³.", "The remaining notes are on the crystal's structure and ground state.", "Its volume ends 6% smaller than in the measured structure from which it began. The calculation leaves out thermal and zero-point expansion.", "In our tests on crystals of molecules, so narrow a gap in r²SCAN+rVV10 was typically 25 to 40% narrower than HSE06's."]}, "run_times": {"this_property": ["Our DFT code, r²SCAN+rVV10 single point with Bader charges (68 atoms, 60 k-points): 88 s on 16 vCPUs (Intel Xeon)."]}}